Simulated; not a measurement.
{"property": "binding energies and charge levels of a defect pair", "host": "wurtzite AlN", "formula": "AlN", "space_group": "P6_3mc", "defect": "C on a site of N next to O on a site of N", "symbol": "C_N–O_N", "method": "The defects' values and the gaps are calculated by DFT, and not measured. The main ones are the hybrid HSE06's, with PBE0's and r²SCAN's beside them where those were obtained. The program is the DFT code, a plane-wave PAW code, at 420 eV, with one mean-value k-point in each supercell. In every functional the cell is held at r²SCAN's lattice, and the host's sites and the distances between them are r²SCAN's. At each charge r²SCAN relaxed many starts in the small cell (sites, bonds made or broken, spins and random moves), and the best of those in the main cell. HSE06 then relaxed the best few at the charges that might be stable, with further starts where a carrier might settle on one atom. PBE0, whose gap is wider, relaxed HSE06's lowest states again. Charged cells have Kumagai and Oba's correction (Phys. Rev. B 89, 195205), by our own code, with the static permittivity. Band edges are the perfect crystal's in the same functional, a hybrid's from a coarse mesh plus r²SCAN's change to a fine one, and they aren't shifted to the measured gap. As a check of the size, r²SCAN's lowest structures were relaxed again in the large cell. There is no spin–orbit coupling, dispersion term or vibrational energy. Each run's spin is collinear and fixed. Open shells with no net spin were tried only on dangling bonds in a covalent crystal, or where some moments had turned over by themselves. Holes on separate anions were mostly tried only with parallel spins, so their net spin is undecided.", "known_error": "Against 60 measured levels of pairs, most of them in Si and none a deep one in an oxide, this method's HSE06 missed by 0.09 eV on average and by at most 0.42, so close levels or spins may be in the wrong order, and 14 of the 60 came out metastable or at or beyond a band's edge. Against 18 measured binding energies HSE06 missed by 0.21 eV on average and by at most 0.74, nearly always binding too strongly. Other functionals' values weren't checked against measurements. Levels in wide-gap oxides and nitrides are probably less sure, since they move with the share of exact exchange. The large cell moved about 95% of r²SCAN's levels and bindings by 0.09 eV or less, though it tends to move a layered host's further. Searching 61 defects again, with three times the random moves, found a lower state in HSE06 for 5 of them, by 0.2 to 0.5 eV, and at 7 of 183 stable charges.", "definitions": "The two parts are nearest neighbours of their kinds of site, and an interstitial lies beside its partner or on an atom beside it. A binding energy is the separate parts' energy less the pair's, so it's positive where they attract. At a fixed charge the parts share it in the cheapest way that their counted states allow, which may leave a hole (h⁺) or an electron (e⁻) to the crystal. At a given Fermi level each has its own stable charge, and electrons come and go at that level. A neutral defect is the lowest of its neutral state and its charged ones with their carriers given to the crystal, at the band's edge or self-trapped. Each charge has the lowest sites, shape and spin that were found for it, so a level may join states on unlike sites. Levels are thermodynamic. Stable charges, structures and unlabelled values are HSE06's. A level at or just beyond an edge is of a localised state, and may lie inside the real gap, above all where HSE06's is too narrow. Another functional's values are for the same charges, from its own valence band, and may lie outside its own gap. They're left out where no such state was obtained in it, or its lowest isn't counted. A state isn't counted if a carrier has over 30% of its weight spread on the far half of the atoms, so shallow, hydrogen-like levels are missing, and such a donor or acceptor shows as charged across the gap. Nor is one in which the host breaks down at an extreme charge, by joining its anions with more holes than the parts bring or by further atoms leaving their sites, though most that have a milder charge's shape do count, as do most pairs with v_O at +2. Such states weren't searched in full. A state's energy is its cell's less the perfect cell's, with its electrons exchanged at the valence band's top and no reservoir for its atoms. Its nearest atoms are in Å from its middle. An atom's moment is the spin in its share of the cell, which can be a neighbour's dangling bond's. A small v is a vacancy.", "notes_with_values_in_HSE06_unless_they_name_another_method": ["Some of these results are doubtful; see the notes after them."], "band_gap_eV": {"HSE06": 5.6, "PBE0": 6.32, "r2SCAN": 4.88}, "binding_energies": {"at_fixed_charge": [{"reaction": "C_N(+1) + O_N(+1) → C_N–O_N(+2)", "binding_eV": {"HSE06": -0.4, "PBE0": -0.4, "r2SCAN": -0.4, "r2SCAN_in_the_large_cell": -0.38}}, {"reaction": "C_N(0) + O_N(+1) → C_N–O_N(+1)", "binding_eV": {"HSE06": 0.09, "PBE0": 0.09, "r2SCAN": 0.09, "r2SCAN_in_the_large_cell": 0.1}}, {"reaction": "C_N(-1) + O_N(+1) → C_N–O_N(0)", "binding_eV": {"HSE06": 0.64, "PBE0": 0.64, "r2SCAN": 0.63, "r2SCAN_in_the_large_cell": 0.62}}, {"reaction": "C_N(-1) + O_N(-1) → C_N–O_N(-2)", "binding_eV": {"HSE06": -0.21, "PBE0": -0.21, "r2SCAN": -0.21, "r2SCAN_in_the_large_cell": -0.19}}], "by_fermi_level_in_HSE06": [{"fermi_level": "the valence band's top", "reaction": "C_N(+5) + O_N(+1) + 4 e⁻ → C_N–O_N(+2)", "binding_eV": {"HSE06": -1.31}}, {"fermi_level": "mid-gap", "reaction": "C_N(-1) + O_N(+1) → C_N–O_N(0)", "binding_eV": {"HSE06": 0.64}}, {"fermi_level": "the conduction band's bottom", "reaction": "C_N(-1) + O_N(-1) → C_N–O_N(-2)", "binding_eV": {"HSE06": -0.21}}], "between_neutral_defects_in_HSE06": {"binding_eV": {"HSE06": 4.26}, "with_their_carriers_in_the_crystal": []}, "further_apart_in_r2SCAN": {"charge": 0, "about": "Some pairings beyond nearest neighbours, on the nearest pair's kinds of site, each relaxed once at its spin, with no search. A negative energy means that it's bound more strongly.", "pairings": [{"sites_apart_Å": 4.37, "energy_above_the_nearest_pair_eV": {"r2SCAN": 0.23}}, {"sites_apart_Å": 4.37, "energy_above_the_nearest_pair_eV": {"r2SCAN": 0.24}}]}}, "stable_charges_in_HSE06": [2, 1, 0, -2], "charge_transition_levels": [{"transition": "(+2/+1)", "above_valence_band_eV": {"HSE06": 0.22, "PBE0": 0.59, "r2SCAN": -0.25, "r2SCAN_in_the_large_cell": -0.24}, "below_conduction_band_in_HSE06_eV": 5.38}, {"transition": "(+1/0)", "above_valence_band_eV": {"HSE06": 1.14, "PBE0": 1.51, "r2SCAN": 0.68, "r2SCAN_in_the_large_cell": 0.7}, "below_conduction_band_in_HSE06_eV": 4.46}, {"transition": "(0/-2)", "above_valence_band_eV": {"HSE06": 5.56, "PBE0": 5.94, "r2SCAN": 5.03, "r2SCAN_in_the_large_cell": 5.02}, "below_conduction_band_in_HSE06_eV": 0.03}], "levels_of_metastable_charges_between": [{"transition": "(-1/-2)", "above_valence_band_eV": {"HSE06": 5.44, "r2SCAN": 4.99}, "below_conduction_band_in_HSE06_eV": 0.16}], "parts_alone": {"C_N": {"stable_charges_in_HSE06": [5, 4, 1, 0, -1], "charge_transition_levels": [{"transition": "(+5/+4)", "above_valence_band_eV": {"HSE06": 0.11, "PBE0": 0.48, "r2SCAN": -0.63, "r2SCAN_in_the_large_cell": -0.66}, "below_conduction_band_in_HSE06_eV": 5.49}, {"transition": "(+4/+1)", "above_valence_band_eV": {"HSE06": 0.26, "PBE0": 0.64, "r2SCAN": -0.43, "r2SCAN_in_the_large_cell": -0.46}, "below_conduction_band_in_HSE06_eV": 5.33}, {"transition": "(+1/0)", "above_valence_band_eV": {"HSE06": 0.71, "PBE0": 1.08, "r2SCAN": 0.24, "r2SCAN_in_the_large_cell": 0.24}, "below_conduction_band_in_HSE06_eV": 4.89}, {"transition": "(0/-1)", "above_valence_band_eV": {"HSE06": 1.69, "PBE0": 2.06, "r2SCAN": 1.22, "r2SCAN_in_the_large_cell": 1.22}, "below_conduction_band_in_HSE06_eV": 3.91}], "levels_of_metastable_charges_between": [{"transition": "(+4/+3)", "above_valence_band_eV": {"HSE06": 0.43, "PBE0": 0.81, "r2SCAN": -0.13, "r2SCAN_in_the_large_cell": -0.15}, "below_conduction_band_in_HSE06_eV": 5.16}, {"transition": "(+3/+2)", "above_valence_band_eV": {"HSE06": 0.47, "PBE0": 0.85, "r2SCAN": -0.67, "r2SCAN_in_the_large_cell": -0.75}, "below_conduction_band_in_HSE06_eV": 5.12}]}, "O_N": {"stable_charges_in_HSE06": [1, -1], "charge_transition_levels": [{"transition": "(+1/-1)", "above_valence_band_eV": {"HSE06": 5.14, "PBE0": 5.52, "r2SCAN": 4.61, "r2SCAN_in_the_large_cell": 4.62}, "below_conduction_band_in_HSE06_eV": 0.46}], "levels_of_metastable_charges_between": [{"transition": "(+1/0)", "above_valence_band_eV": {"HSE06": 5.31, "PBE0": 5.69, "r2SCAN": 4.69, "r2SCAN_in_the_large_cell": 4.69}, "below_conduction_band_in_HSE06_eV": 0.29}, {"transition": "(0/-1)", "above_valence_band_eV": {"HSE06": 4.97, "PBE0": 5.35, "r2SCAN": 4.53, "r2SCAN_in_the_large_cell": 4.54}, "below_conduction_band_in_HSE06_eV": 0.62}]}}, "states": [{"method": "HSE06", "charge": 6, "stable_for_fermi_levels_eV": null, "net_spin_μB": 0, "structure": "One C lies between the sites, with 2 N at 1.34 to 1.38 Å and 2 Al at 1.93 to 2.26 Å. One O lies on a 4-fold site of N, with 4 Al at 1.83 to 1.97 Å. A 4-fold site of N is empty, 1.98 Å from the C and 4.48 Å from the O. Those two atoms are 3.19 Å apart. Of the host's other atoms, these have drawn together: Al–N from 3.08 to 2.12 Å and N–Al from 3.08 to 2.08 Å. Of the host's other atoms, these have drawn apart: Al–N from 1.90 to 3.13 Å and Al–N from 1.89 to 2.61 Å.", "energy_eV": {"HSE06": -47.519}, "of_which_Kumagai_Oba_correction_eV": 6.461}, {"method": "HSE06", "charge": 5, "stable_for_fermi_levels_eV": null, "net_spin_μB": 1, "structure": "One O lies on a 4-fold site of N, with 4 Al at 1.82 to 2.00 Å. One C lies between the sites, with 1 N at 1.28 Å and 2 Al at 2.07 to 2.20 Å. A 4-fold site of N is empty, 3.25 Å from the O and 1.13 Å from the C. Those two atoms are 2.95 Å apart. Of the host's other atoms, these have drawn together: Al–Al from 3.07 to 2.53 Å, Al–N from 3.08 to 1.95 Å and Al–N from 3.08 to 2.14 Å. Of the host's other atoms, these have drawn apart: Al–N from 1.90 to 3.23 Å. Its largest moments, in μB, are 0.54 on C and 0.17 on N.", "energy_eV": {"HSE06": -47.62}, "of_which_Kumagai_Oba_correction_eV": 4.584}, {"method": "HSE06", "charge": 4, "stable_for_fermi_levels_eV": null, "net_spin_μB": 0, "structure": "One C lies 0.96 Å from a 4-fold site of N, with 1 N at 1.38 Å and 2 Al at 1.95 to 2.01 Å. One O lies on a 4-fold site of N, with 4 Al at 1.90 to 1.95 Å. Those two atoms are 2.70 Å apart. Of the host's other atoms, these have drawn together: Al–N from 3.08 to 2.23 Å. Of the host's other atoms, these have drawn apart: Al–N from 1.90 to 3.29 Å.", "energy_eV": {"HSE06": -47.728}, "of_which_Kumagai_Oba_correction_eV": 2.919}, {"method": "HSE06", "charge": 3, "stable_for_fermi_levels_eV": null, "net_spin_μB": 1, "structure": "One C lies 0.63 Å from a 4-fold site of N, with 1 N at 1.58 Å and 3 Al at 1.92 to 2.26 Å. One O lies on a 4-fold site of N, with 4 Al at 1.89 to 1.95 Å. Those two atoms are 2.84 Å apart. Of the host's other atoms, these have drawn together: Al–N from 3.08 to 2.23 Å. Of the host's other atoms, these have drawn apart: Al–N from 1.90 to 3.44 Å. Its largest moments, in μB, are 0.61 on C.", "energy_eV": {"HSE06": -47.75}, "of_which_Kumagai_Oba_correction_eV": 1.681}, {"method": "HSE06", "charge": 2, "stable_for_fermi_levels_eV": [0.0, 0.22], "net_spin_μB": 2, "structure": "One C lies on a 4-fold site of N, with 4 Al at 1.94 to 2.15 Å. One O lies on a 4-fold site of N, with 4 Al at 1.90 to 1.98 Å. Those two atoms are 3.08 Å apart. Its largest moments, in μB, are 1.23 on C.", "energy_eV": {"HSE06": -48.041}, "of_which_Kumagai_Oba_correction_eV": 0.797, "nearest_atoms": ["C -0.78 1.33 0.02", "O 0.78 -1.33 -0.02", "Al -0.82 -0.52 0.63", "Al 0.77 -3.17 0.59", "Al 2.36 -0.36 0.59", "Al 0.77 -1.29 -2.00", "Al 0.86 2.43 0.61", "Al -2.44 2.42 0.60", "Al -0.80 1.44 -2.12"], "next_state_found": {"method": "HSE06", "higher_by_eV": {"HSE06": 0.08}, "net_spin_μB": 2, "structure": "One C lies on a 4-fold site of N, with 4 Al at 1.97 to 2.10 Å. One O lies on a 4-fold site of N, with 4 Al at 1.90 to 1.96 Å. Those two atoms are 3.05 Å apart. Its largest moments, in μB, are 1.24 on C."}}, {"method": "HSE06", "charge": 1, "stable_for_fermi_levels_eV": [0.22, 1.14], "net_spin_μB": 1, "structure": "One C lies on a 4-fold site of N, with 4 Al at 1.91 to 2.04 Å. One O lies on a 4-fold site of N, with 4 Al at 1.93 to 1.96 Å. Those two atoms are 3.13 Å apart. Its largest moments, in μB, are 0.60 on C.", "energy_eV": {"HSE06": -47.822}, "of_which_Kumagai_Oba_correction_eV": 0.202, "nearest_atoms": ["C -0.78 1.35 0.04", "O 0.78 -1.35 -0.04", "Al -0.84 -0.47 0.61", "Al 0.78 -3.18 0.58", "Al -2.40 2.31 0.56", "Al 0.84 2.32 0.53", "Al 2.37 -0.38 0.57", "Al 0.77 -1.31 -2.00", "Al -0.76 1.42 -2.00"], "next_state_found": {"method": "HSE06", "higher_by_eV": {"HSE06": 0.03}, "net_spin_μB": 1, "structure": "One C lies on a 4-fold site of N, with 4 Al at 1.93 to 2.01 Å. One O lies on a 4-fold site of N, with 4 Al at 1.94 to 1.96 Å. Those two atoms are 3.05 Å apart. Its largest moments, in μB, are 0.62 on C."}}, {"method": "HSE06", "charge": 0, "stable_for_fermi_levels_eV": [1.14, 5.56], "net_spin_μB": 0, "structure": "One C lies on a 4-fold site of N, with 4 Al at 1.88 to 1.90 Å. One O lies on a 4-fold site of N, with 4 Al at 1.93 to 2.03 Å. Those two atoms are 3.13 Å apart.", "energy_eV": {"HSE06": -46.682}, "of_which_Kumagai_Oba_correction_eV": 0, "nearest_atoms": ["C 0.78 -0.45 1.28", "O -0.78 0.45 -1.28", "Al 0.87 -0.50 -0.60", "Al -0.76 0.44 1.89", "Al 2.36 0.44 1.87", "Al 0.80 -2.26 1.87", "Al -0.75 0.44 -3.21", "Al -2.35 -0.48 -0.61", "Al -0.75 2.27 -0.61"]}, {"method": "HSE06", "charge": -1, "stable_for_fermi_levels_eV": null, "net_spin_μB": 1, "structure": "One C lies on a 4-fold site of N, with 4 Al at 1.90 Å. One O lies on a 4-fold site of N, with 4 Al at 1.83 to 2.03 Å. Those two atoms are 3.11 Å apart. Its largest moments, in μB, are 0.22 on Al, 0.22 on Al and 0.11 on O.", "energy_eV": {"HSE06": -40.991}, "of_which_Kumagai_Oba_correction_eV": 0.191}, {"method": "HSE06", "charge": -2, "stable_for_fermi_levels_eV": [5.56, 5.6], "net_spin_μB": 0, "structure": "One C lies on a 4-fold site of N, with 4 Al at 1.89 to 1.92 Å. One O lies 0.99 Å from a 4-fold site of N, with 3 Al at 1.76 to 1.82 Å. Those two atoms are 3.25 Å apart.", "energy_eV": {"HSE06": -35.554}, "of_which_Kumagai_Oba_correction_eV": 0.772, "nearest_atoms": ["C -1.12 -0.66 -0.98", "O 1.12 0.66 0.98", "Al 0.48 0.27 -0.61", "Al 0.41 1.94 2.04", "Al 1.85 -0.63 2.04", "Al -2.70 0.21 -0.39", "Al -1.16 -2.46 -0.40", "Al -1.16 -0.68 -2.90", "N 1.97 2.98 1.51", "N 3.55 0.20 1.51"], "next_state_found": {"method": "HSE06", "higher_by_eV": {"HSE06": 0.06}, "net_spin_μB": 0, "structure": "One C lies on a 4-fold site of N, with 4 Al at 1.90 to 1.91 Å. One O lies 0.86 Å from a 4-fold site of N, with 3 Al at 1.74 to 1.88 Å. Those two atoms are 3.23 Å apart."}}, {"method": "HSE06", "charge": -3, "stable_for_fermi_levels_eV": null, "net_spin_μB": 1, "structure": "One C lies on a 4-fold site of N, with 4 Al at 1.89 to 1.91 Å. One O lies between the sites, with 3 Al at 1.75 to 1.84 Å. A 4-fold site of N is empty, 3.01 Å from the C and 1.03 Å from the O. Those two atoms are 3.27 Å apart. Its largest moments, in μB, are 0.20 on Al, 0.15 on Al and 0.15 on Al.", "energy_eV": {"HSE06": -29.063}, "of_which_Kumagai_Oba_correction_eV": 1.729}], "search": {"charges_tried": [-4, -3, -2, -1, 0, 1, 2, 3, 4, 5, 6, 7, 8], "r2SCAN_relaxations_in_the_small_cell": 826, "r2SCAN_relaxations_in_the_main_cell": 90, "HSE06_relaxations": 45}, "host_crystal": {"lattice": "relaxed in r²SCAN", "primitive_cell_Å": ["3.1066 0.0000 0.0000", "-1.5533 2.6904 0.0000", "0.0000 0.0000 4.9785"], "atoms_Å": ["Al 0.0000 1.7936 0.0010", "Al 1.5533 0.8968 2.4902", "N 0.0000 1.7936 1.9008", "N 1.5533 0.8968 4.3900"], "static_permittivity_in_r2SCAN_xx_yy_zz": [7.7, 7.7, 9.1], "supercells": {"small": {"atoms": 72, "nearest_image_Å": 9.6}, "main": {"atoms": 160, "nearest_image_Å": 12.4, "matrix": [[-4, 0, 0], [1, -2, 2], [2, 5, 0]], "k_point": [0.188, 0.145, 0.25]}, "large": {"atoms": 320, "nearest_image_Å": 15.9}}}, "notes_on_the_results": {"notes_with_values_in_HSE06_unless_they_name_another_method": ["C_N(+5) has a charge correction of 4.5 eV, so its energy is less sure.", "C_N(+5) fits a point charge poorly, so its correction may be off by 0.3 eV, by a rough estimate.", "C_N(+4) has a charge correction of 2.9 eV, so its energy is less sure.", "C_N(+4) fits a point charge poorly, so its correction may be off by 0.2 eV, by a rough estimate."]}, "run_times": ["search of many r²SCAN relaxations, four at a time, in the small cell, 17 runs (72 atoms): 427 to 1,549 s each on 16 vCPUs (AMD EPYC, Intel Xeon).", "r²SCAN relaxation, in the main cell, 94 runs: 26 to 183 s each on 8 vCPUs (AMD EPYC, Intel Xeon).", "HSE06 band edges, in the primitive cell (4 atoms): 8 s on 32 vCPUs (AMD EPYC).", "r²SCAN band edges, in the primitive cell, 2 runs (4 atoms): 6 to 10 s each on 32 vCPUs (AMD EPYC).", "HSE06 relaxation, in the main cell, 46 runs: 5 to 15 s each on one H100.", "r²SCAN relaxation, in the large cell: 29 s on 32 vCPUs (AMD EPYC).", "r²SCAN relaxation, in the large cell, 6 runs: 5 to 7 s each on one H100.", "PBE0 relaxation, in the main cell, 7 runs: 4 to 9 s each on one H100.", "PBE0 band edges, in the primitive cell (4 atoms): 9 s on 32 vCPUs (AMD EPYC)."]}